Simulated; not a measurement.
{"formula": "C14H14N2O4", "space_group": "P-1", "property": "spin–orbit splittings at the band edges", "method": {"name": "r²SCAN with spin–orbit coupling", "program": "dft", "known_error": "In our tests on 11 semiconductors with no atom heavier than tellurium, r²SCAN's split-off energies were typically 5% under the measured ones (in Carrier and Wei, arXiv:cond-mat/0403409), while its gaps are usually too narrow, and its spin splittings have had only one test against measurement (Sakano et al., arXiv:1205.3005)."}, "notes": ["The bands, and so the gap, were made self-consistent with spin–orbit coupling, with no atom moved.", "The crystal has an inversion, which with time reversal keeps every level twofold, so no band's spins are split.", "Coordinates of k are in the reciprocal axes of the conventional cell.", "The remaining notes are on the crystal's structure and ground state.", "In a crystal of molecules, the gap in r²SCAN+rVV10 was typically 35 to 45% narrower than by G₀W₀ in our tests."], "values": {"r²SCAN_gap_without_the_coupling_eV": 3.17, "r²SCAN_gap_with_the_coupling_eV": 3.17, "valence_top_at": "near k = (−0.31, 0.33, 0.08)", "conduction_bottom_at": "zone-boundary point k = (0.5, 0.5, 0.5)", "valence_spin_splitting_meV": 0, "valence_spin_splitting_coefficient_α_eV_Å": 0, "conduction_spin_splitting_meV": 0, "conduction_spin_splitting_coefficient_α_eV_Å": 0}, "structure": {"cell": {"a": 5.29, "b": 5.918, "c": 9.878, "alpha": 87.99, "beta": 83.43, "gamma": 72.97}, "sites": [["C", "2i", 0.0667, 0.0966, 0.4889], ["C", "2i", 0.0802, 0.5336, 0.048], ["C", "2i", 0.1225, 0.4159, 0.1723], ["C", "2i", 0.1978, 0.7158, 0.0181], ["C", "2i", 0.221, 0.1188, 0.6043], ["C", "2i", 0.2804, 0.4791, 0.2577], ["C", "2i", 0.3486, 0.7695, 0.111], ["H", "2i", 0.0334, 0.2769, 0.2046], ["H", "2i", 0.0785, 0.7318, 0.5257], ["H", "2i", 0.178, 0.8145, 0.9236], ["H", "2i", 0.2048, 0.0644, 0.3957], ["H", "2i", 0.3211, 0.3899, 0.354], ["H", "2i", 0.4418, 0.9102, 0.0924], ["H", "2i", 0.4435, 0.2995, 0.6633], ["O", "2i", 0.2345, -0.0014, 0.7079], ["O", "2i", 0.3423, 0.2843, 0.5804], ["N", "2i", 0.3914, 0.6529, 0.2281]], "relaxed_in": "r²SCAN+rVV10", "starting_structure": "a measured one from the Crystallography Open Database"}, "ground_state": {"method": "r²SCAN+rVV10", "program": "dft", "energy_above_hull_meV_per_atom": 174, "magnetic_order": "none"}, "notes_on_the_results": {"notes": ["Without the coupling, neither edge is a threefold level that lies clear of the other bands, so no split-off energy is given."]}, "run_times": {"this_property": ["r²SCAN single point, 2 runs (34 atoms): 9 s (32 k-points) and 11 s (140 k-points) on 16 vCPUs (Intel Xeon).", "r²SCAN single point with band energies, 3 runs (34 atoms, 32 k-points): from 6 s (bands at 46 k-points) to 17 s (bands at 143 k-points) on 16 vCPUs (Intel Xeon), summing to 30 s.", "r²SCAN+SOC single point with band energies (34 atoms, 32 k-points, with a search for the band edges over many further k-points): 24 s on 16 vCPUs (Intel Xeon).", "Together these used 20 vCPU-minutes."]}}